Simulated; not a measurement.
{"title": "The residual resistivity of W (bcc) with Al on sites of W, 12.0 for each 100 of all its sites", "composition, at.%": {"W": 88.0, "Al": 12.0}, "the perfect crystal": "W (bcc), Im-3m (229)", "series": ["The residual resistivity of W (bcc) with Al on sites of W", "The residual resistivity of W (bcc) with defects, about 12 for each 100 of all the crystal's sites", "The residual resistivity of metals with Al on sites of the host, about 12 for each 100 of all the crystal's sites"], "method": "The Kubo–Greenwood formula, summed by our own script on the levels and velocities of plane-wave PAW DFT in VASP 6.6.1, in r²SCAN, PBEsol and LDA, all on structures that PBEsol relaxed at 400 eV on 2×2×2 k-points. Each method has one self-consistent run on each cell, on 8 other inequivalent k-points, at 400 eV, with a Gaussian smearing of 0.1 eV and the PBE PAW datasets Al and W. The runs have no spin, and no moments were tried. A periodic cell conducts perfectly by itself, so each one's conductivity, as a mean over directions, was summed with an added scattering rate η of 0.1 to 0.5 eV (a Lorentzian's half width), and fitted to 1/(ρ + aη) + cη. The result is the cells' mean ρ, and the extrapolation is our own. The atoms are at rest, so it leaves out phonons, as well as grain boundaries, surfaces, spin–orbit coupling and localisation beyond the cell.", "structures found by": "Three supercells of different shapes each had 200 W sites. In each, 24 random W atoms were replaced by Al. Each cell was shaken and relaxed on the learned potential PET-MAD, and PBEsol then relaxed its atoms and its cell. The disorder is frozen in, and wasn't annealed. We didn't calculate whether the crystal would hold so much, or would hold it in this form, so a real film may instead have other defects, clusters or a second phase.", "our tests": "We compared about 680 of our results with about 3 defects for each 100 sites, in PBEsol, with the dilute limit by another method and program, which they needn't match exactly. In hosts with ample carriers, about 530 defects with no spin gave a median of 0.99 times that limit, with four fifths between 0.78 and 1.22 times, and all between 0.3 and 2.5. Another 70 weak scatterers, whose limit is under 5 µΩ·cm, gave 0.8 to 2.3 times, and 34 that were run with spin 0.2 to 1.9. In semimetals and other hosts with few carriers, 46 gave 0.1 to 3.3 times. That leaves out the cases that we call unresolved and ten whose guests lay in another place, and no larger amount was compared. The functionals share these errors, so their spread is no bound on them.", "lab check": "This method narrowly passed its lab check on crystals. r²SCAN (or PBEsol, for three with moments) was off by a factor of 1.32 on average, where our limit for passing is 1.35, against the measured residual resistivities of 21 crystals with 2 to 26% of vacancies or solutes. It gave 0.6 to 1.3 times the measured value, but 3.5 times for one nitride whose perfect crystal is unstable. It put in the right order all ten pairs that differ only in amount, and whose measured values differ by over 20%. None had interstitials or exchanged atoms, and none was of NiAl, TiN, Ru, Mo, Rh or Ir.", "doubts": ["Spin–orbit coupling, which these values lack, raised the resistivity of a lone defect of their sort by 46% in our other runs."], "results": {"r²SCAN": {"the residual resistivity, in µΩ·cm": 122, "the same from each cell alone, µΩ·cm": [128, 115, 122], "the same from η of 0.2 to 0.6 eV, µΩ·cm": 126, "the same for the perfect crystal, which should give zero, µΩ·cm": 0.1, "states at the Fermi level, per eV and atom": 0.44, "the perfect crystal's states there": 0.4}, "PBEsol": {"the residual resistivity, in µΩ·cm": 108, "the same from each cell alone, µΩ·cm": [119, 102, 104], "the same from η of 0.2 to 0.6 eV, µΩ·cm": 112, "the same for the perfect crystal, which should give zero, µΩ·cm": 0.1, "states at the Fermi level, per eV and atom": 0.48, "the perfect crystal's states there": 0.44}, "LDA": {"the residual resistivity, in µΩ·cm": 100, "the same from each cell alone, µΩ·cm": [109, 96.5, 95.0], "the same from η of 0.2 to 0.6 eV, µΩ·cm": 104, "the same for the perfect crystal, which should give zero, µΩ·cm": 0.1, "states at the Fermi level, per eV and atom": 0.49, "the perfect crystal's states there": 0.45}}, "the methods' range, as % of their mean": 20, "the resistivity over the number of defects for each 100 of all the sites, µΩ·cm": {"r²SCAN": 10, "PBEsol": 9.0, "LDA": 8.3}, "each element's rough share of the states at the Fermi level within the atoms' spheres, in r²SCAN, %": {"W": 100, "Al": 0}, "the relaxed cells, in PBEsol": {"density, g/cm³": 17.8, "the perfect crystal's density, g/cm³": 19.7, "swelling over the perfect crystal with as many sites, % by volume (unsure by 0.5 points or more)": -0.8, "the largest principal strain of any cell against the perfect crystal, at equal volumes, % (unsure by up to 2 points)": 0.1, "rms move of the atoms from their sites, Å": 0.04, "shortest and typical distance from an atom of the first element to the nearest of the second, Å": {"Al–Al": [2.71, 2.94], "Al–W": [2.69, 2.71], "W–W": [2.62, 2.68]}}, "the first cell": {"vectors, Å": [[-3.131, -6.269, -12.556], [3.133, -12.534, 6.276], [-14.101, -1.566, 4.711]], "atoms, Å": [["Al", -1.59, -14.12, -7.86], ["Al", -12.54, -12.54, -6.27], ["Al", -12.54, -18.79, 0.04], ["Al", -9.4, -15.67, -3.12], ["Al", -14.06, -14.09, -1.59], ["Al", -9.4, -9.41, -6.28], ["Al", -1.59, -7.84, -7.83], ["Al", 0.02, -12.54, -3.15], ["Al", -6.27, -15.66, 3.14], ["Al", 0.03, -12.53, 0.0], ["Al", -14.09, -7.81, -1.59], ["Al", -12.57, -9.44, -0.01], ["Al", -3.1, -6.28, -3.15], ["Al", -3.12, -12.54, 3.14], ["Al", -12.59, -9.4, 3.14], ["Al", -10.92, -10.94, 4.74], ["Al", -3.09, -6.27, 0.01], ["Al", -6.27, -12.53, 6.27], ["Al", -9.45, -6.28, 3.1], ["Al", -6.24, -6.27, 3.13], ["Al", -1.6, -1.57, -1.57], ["Al", -9.42, -12.53, 9.42], ["Al", -6.26, -9.38, 6.25], ["Al", -1.6, -7.84, 4.7], ["W", -9.44, -18.77, -3.18], ["W", -7.8, -17.25, -4.7], ["W", -6.33, -15.68, -6.27], ["W", -6.28, -18.82, -3.16], ["W", -4.68, -17.24, -4.71], ["W", -3.15, -15.69, -6.25], ["W", -1.52, -17.24, -4.7], ["W", -14.09, -14.11, -4.67], ["W", -14.11, -17.2, -1.54], ["W", -12.51, -15.73, -3.15], ["W", -10.96, -14.09, -4.69], ["W", -9.45, -12.54, -6.32], ["W", -7.8, -10.97, -7.84], ["W", -6.27, -9.4, -9.41], ["W", -4.7, -7.83, -11.02], ["W", -10.95, -17.24, -1.53], ["W", -7.81, -14.08, -4.7], ["W", -6.29, -12.52, -6.27], ["W", -4.7, -11.0, -7.84], ["W", -3.14, -9.41, -9.42], ["W", -7.82, -17.26, -1.55], ["W", -6.31, -15.67, -3.13], ["W", -4.71, -14.1, -4.74], ["W", -3.13, -12.51, -6.25], ["W", -1.58, -10.96, -7.87], ["W", -4.7, -17.23, -1.58], ["W", -3.15, -15.66, -3.13], ["W", -1.59, -14.12, -4.77], ["W", -0.03, -15.6, -3.12], ["W", -15.66, -9.36, -6.24], ["W", -14.08, -7.86, -7.84], ["W", -14.1, -10.96, -4.7], ["W", -12.49, -9.44, -6.27], ["W", -10.99, -7.83, -7.86], ["W", -12.52, -12.55, -3.19], ["W", -10.96, -10.97, -4.67], ["W", -7.81, -7.81, -7.86], ["W", -6.28, -6.26, -9.42], ["W", -12.51, -15.72, 0.0], ["W", -11.03, -14.09, -1.55], ["W", -9.39, -12.57, -3.14], ["W", -7.82, -10.99, -4.69], ["W", -6.31, -9.4, -6.27], ["W", -4.66, -7.85, -7.86], ["W", -3.16, -6.26, -9.4], ["W", -10.95, -17.22, 1.6], ["W", -9.39, -15.67, -0.03], ["W", -7.82, -14.08, -1.55], ["W", -6.25, -12.54, -3.13], ["W", -4.7, -10.97, -4.71], ["W", -3.16, -9.41, -6.26], ["W", -7.85, -17.25, 1.55], ["W", -6.26, -15.68, 0.03], ["W", -4.7, -14.1, -1.59], ["W", -3.1, -12.52, -3.12], ["W", -1.59, -10.97, -4.72], ["W", -3.13, -15.67, 0.0], ["W", -1.6, -14.12, -1.58], ["W", 0.0, -15.62, 0.0], ["W", -14.07, -7.83, -4.67], ["W", -12.57, -6.29, -6.29], ["W", -14.11, -11.03, -1.58], ["W", -12.54, -9.42, -3.12], ["W", -10.98, -7.83, -4.7], ["W", -9.42, -6.31, -6.28], ["W", -12.5, -12.47, -0.01], ["W", -10.95, -10.98, -1.58], ["W", -9.4, -9.4, -3.17], ["W", -7.83, -7.83, -4.69], ["W", -6.27, -6.27, -6.28], ["W", -4.7, -4.71, -7.85], ["W", -12.49, -15.69, 3.15], ["W", -11.02, -14.11, 1.57], ["W", -9.4, -12.53, 0.0], ["W", -7.83, -10.96, -1.56], ["W", -6.27, -9.39, -3.13], ["W", -4.7, -7.85, -4.73], ["W", -3.12, -6.23, -6.22], ["W", -9.36, -15.66, 3.13], ["W", -7.87, -14.08, 1.56], ["W", -6.26, -12.53, 0.01], ["W", -4.69, -10.97, -1.57], ["W", -3.13, -9.36, -3.14], ["W", -1.52, -7.87, -4.73], ["W", -4.71, -14.1, 1.53], ["W", -3.11, -12.52, 0.04], ["W", -1.58, -10.95, -1.58], ["W", -0.02, -9.48, -3.13], ["W", -1.55, -14.12, 1.56], ["W", 1.59, -14.11, 1.61], ["W", -15.68, -6.29, -3.19], ["W", -12.52, -6.26, -3.14], ["W", -10.98, -7.83, -1.59], ["W", -9.37, -6.24, -3.12], ["W", -7.82, -4.72, -4.72], ["W", -12.5, -12.48, 3.12], ["W", -10.93, -10.99, 1.59], ["W", -9.42, -9.4, -0.02], ["W", -7.84, -7.83, -1.57], ["W", -6.22, -6.25, -3.13], ["W", -4.71, -4.69, -4.72], ["W", -11.01, -14.08, 4.7], ["W", -9.38, -12.53, 3.14], ["W", -7.83, -10.97, 1.58], ["W", -6.27, -9.4, 0.01], ["W", -4.71, -7.85, -1.57], ["W", -1.55, -4.68, -4.74], ["W", -9.4, -15.66, 6.27], ["W", -7.88, -14.1, 4.7], ["W", -6.23, -12.55, 3.18], ["W", -4.72, -10.96, 1.55], ["W", -3.12, -9.36, -0.01], ["W", -1.47, -7.85, -1.56], ["W", -4.67, -14.12, 4.72], ["W", -1.56, -10.94, 1.55], ["W", 0.01, -9.46, 0.01], ["W", -1.5, -14.1, 4.73], ["W", -0.06, -12.53, 3.1], ["W", -12.5, -12.52, 6.31], ["W", -14.1, -4.71, -1.57], ["W", -14.17, -7.82, 1.54], ["W", -12.52, -6.28, 0.02], ["W", -10.98, -4.72, -1.55], ["W", -11.01, -7.85, 1.53], ["W", -9.38, -6.26, 0.05], ["W", -7.82, -4.72, -1.56], ["W", -6.3, -3.1, -3.13], ["W", -9.42, -9.34, 3.12], ["W", -7.82, -7.87, 1.54], ["W", -6.23, -6.27, 0.03], ["W", -4.72, -4.68, -1.57], ["W", -3.16, -3.19, -3.15], ["W", -10.99, -14.1, 7.82], ["W", -9.34, -12.53, 6.33], ["W", -7.9, -10.95, 4.68], ["W", -6.28, -9.37, 3.19], ["W", -4.69, -7.86, 1.57], ["W", -1.52, -4.64, -1.57], ["W", -7.83, -14.13, 7.86], ["W", -4.69, -10.95, 4.68], ["W", -3.15, -9.45, 3.12], ["W", -1.54, -7.84, 1.62], ["W", -0.06, -6.27, 0.0], ["W", -3.18, -12.54, 6.25], ["W", -1.54, -10.92, 4.72], ["W", -0.01, -9.43, 3.13], ["W", -0.03, -12.53, 6.29], ["W", 1.62, -10.96, 4.72], ["W", -14.09, -4.71, 1.57], ["W", -12.49, -6.29, 3.15], ["W", -11.0, -4.68, 1.55], ["W", -9.4, -3.1, -0.04], ["W", -12.53, -9.38, 6.31], ["W", -11.0, -7.88, 4.73], ["W", -7.83, -4.67, 1.54], ["W", -6.27, -3.13, 0.0], ["W", -10.98, -10.96, 7.79], ["W", -9.33, -9.35, 6.28], ["W", -7.86, -7.82, 4.68], ["W", -4.7, -4.67, 1.56], ["W", -3.15, -3.18, 0.02], ["W", -7.84, -10.94, 7.84], ["W", -4.62, -7.83, 4.72], ["W", -3.18, -6.26, 3.09], ["W", -1.53, -4.68, 1.6], ["W", 0.02, -3.15, 0.02], ["W", -0.01, -6.25, 3.12], ["W", -12.58, -3.1, 3.15], ["W", -12.48, -6.26, 6.28], ["W", -10.99, -4.67, 4.71], ["W", -9.42, -3.16, 3.13], ["W", -7.82, -1.58, 1.6], ["W", -7.86, -4.71, 4.68], ["W", -6.27, -3.18, 3.18], ["W", -4.7, -1.56, 1.57], ["W", -3.15, -6.28, -12.53]]}, "run_times": ["relaxations with the learned potential PET-MAD, and not DFT, 4 runs (200 atoms): 15 to 27 s each on 4 vCPUs (AMD EPYC, Intel Xeon).", "PBEsol relaxation, in VASP, 4 runs (200 atoms): 775 to 1,866 s each on 32 vCPUs (AMD EPYC, Intel Xeon).", "r²SCAN single point with optical matrix elements, in VASP, 6 runs (200 atoms): 2,029 to 3,959 s each on 32 vCPUs (AMD EPYC).", "PBEsol single point with optical matrix elements, in VASP, 6 runs (200 atoms): 1,462 to 2,493 s each on 32 vCPUs (AMD EPYC, Intel Xeon).", "LDA single point with optical matrix elements, in VASP, 6 runs (200 atoms): 997 to 2,061 s each on 32 vCPUs (AMD EPYC, Intel Xeon)."]}